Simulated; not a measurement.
{"formula": "BaAgCuBr5", "space_group": "C2/c", "property": "band gap", "method": {"name": "HSE06, without phonons or spin–orbit coupling", "program": "dft", "known_error": "In our tests on 44 magnetic insulators of 3d metals, HSE06 missed the measured gap, mostly an edge of absorption, by 0.7 eV on average, and was usually too wide."}, "notes": ["HSE06's band edges were sought on its k-mesh, at points where the ground state's bands lie at or near their edges, and where its own levels pointed to a narrower gap. So a place that symmetry doesn't fix is usually taken from those bands, and is only rough.", "Coordinates of k are in the reciprocal axes of the conventional cell.", "The remaining notes are on the crystal's structure and ground state.", "r²SCAN binds monovalent Cu in halides too weakly against divalent Cu and the metal, by 0.3 to 0.5 eV for each Cu atom in our tests against measurement. So it makes the real CuCl, CuBr and CuI unstable, and halides with less Cu too stable.", "Without a U, r²SCAN+rVV10 can turn an insulating oxide or halide with moments into a metal.", "r²SCAN+rVV10 can give a metal moments that are too large, or that the real one lacks, and can choose the wrong order."], "values": {"band_gap_eV": 0.29, "gap_type": "indirect, but nearly direct", "valence_top_at": "near k = (0.5, 0.02, −0.06)", "conduction_bottom_at": "near k = (0.61, 0.04, −0.21)", "least_direct_gap_eV": 0.32, "least_direct_gap_at": "near k = (0.5, 0, −0.1)", "sizes_of_the_largest_moments_within_atomic_spheres_μB": {"Cu": 0.51}}, "structure": {"cell": {"a": 8.672, "b": 12.801, "c": 9.307, "beta": 111.46}, "sites": [["Ag", "4a", 0, 0, 0], ["Ba", "4e", 0, 0.3412, 0.25], ["Cu", "4e", 0, 0.6624, 0.25], ["Br", "4e", 0, 0.0867, 0.25], ["Br", "8f", 0.1029, 0.2211, 0.604], ["Br", "8f", 0.1719, 0.4478, 0.9545]], "relaxed_in": "r²SCAN+rVV10", "starting_structure": "a calculated one from the Alexandria database"}, "ground_state": {"method": "r²SCAN+rVV10", "program": "dft", "energy_above_hull_meV_per_atom": 65, "band_gap_eV": 0.0, "magnetic_order": "antiferromagnetic"}, "notes_on_the_results": {"notes": ["At their nearest, the two edges' k-points lie 0.11 Å⁻¹ apart."]}, "run_times": {"this_property": ["HSE06 single point with band energies, 5 runs (16 atoms, 45 k-points, spin-polarised): from 2.1 min (bands at 10 k-points) to 3.8 min (bands at 17 k-points) on 32 vCPUs (Intel Xeon), summing to 15 min.", "PBEsol+U single point (16 atoms, 9 k-points, spin-polarised): 57 s on 4 vCPUs (Intel Xeon).", "HSE06 single point (16 atoms, 45 k-points, spin-polarised): 82 s on 32 vCPUs (Intel Xeon).", "Together these used 8.6 vCPU-hours."]}}